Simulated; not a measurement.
{"formula": "CdO", "space_group": "R3m", "property": "pair of antisites", "of": {"defect": "Cd and O on each other's sites", "charge": 0}, "method": {"name": "r²SCAN supercell, relaxed in a fixed cell", "program": "dft", "known_error": "It wasn't checked against measurement; in our tests larger cells changed it by up to 0.52 eV, and may change it by more where the two atoms aren't neighbours or leave their sites."}, "notes": ["Only the neutral defect was calculated, though in a crystal with a gap a charged one may cost less.", "An element's sites are numbered in the order in which the structure lists them.", "The remaining notes are on the crystal's structure and ground state.", "The gap of an oxide of Zn, Cd, In or tetravalent Sn in r²SCAN is often half the real one."], "structure": {"cell": {"a": 3.618, "c": 25.872}, "sites": [["Cd", "3a", 0, 0, 0], ["Cd", "3a", 0, 0, 0.2219], ["Cd", "3a", 0, 0, 0.4441], ["O", "3a", 0, 0, 0.0852], ["O", "3a", 0, 0, 0.3075], ["O", "3a", 0, 0, 0.5293]], "relaxed_in": "r²SCAN", "starting_structure": "a calculated one from the Alexandria database"}, "values": {"energy_to_exchange_two_nearby_atoms_eV": null}, "ground_state": {"method": "r²SCAN", "program": "dft", "energy_above_hull_meV_per_atom": 84, "magnetic_order": "none"}, "notes_on_the_results": {"notes": ["Its energy isn't settled. Of the 26 atoms over 5.1 Å away, it moves 1 by more than the 0.5 Å that is allowed. The largest such move is Cd's 0.67 Å, so the supercell may be too small for it, or the crystal unstable. The electrons or holes that it frees crowd the bands of so small a supercell, which can make its energy far too high. A pair that lies 0.68 eV above the cheapest fails a check. In a supercell of 72 atoms that repeats every 10.9 Å, the calculation gave 4.91 eV for the exchange of Cd1–O3 (4.12 Å). That is after 3.30 eV was taken off, by an estimate, for electrons or holes that crowd the bands. A lone swap's energy in this crystal may be very different, so nothing here counts as a value. A learned potential (PET-OMat) gave DFT its first guess. Cd2–O1 (3.54 Å), Cd2–O3 (2.19 Å), Cd1–O2 (2.19 Å), Cd3–O2 (3.53 Å), Cd2–O2 (2.21 Å), Cd3–O1 (2.19 Å), Cd3–O3 (2.20 Å), Cd1–O1 (2.20 Å), Cd3–O1 (4.23 Å), Cd1–O1 (4.24 Å) and Cd1–O2 (4.23 Å) don't count, since on relaxing one of the two atoms goes back to its own site. But the exchange of Cd2–O1 (3.54 Å) then leaves another defect, with an atom of O 2.3 Å from the nearest O site. That takes only about 2.6 eV, on the relaxation's k-points and with no further check, so the crystal may disorder more easily than its swap suggests.", "The remaining notes are on the crystal's structure and ground state.", "The crystal lies 84 meV per atom above another structure of this formula, a measured one (COD 9006671) in space group Fm-3m."]}, "run_times": {"this_property": ["The learned potential PET-OMat, relaxations of a supercell with an antisite pair, 2 runs (72 atoms): 3.0 min (10 defect positions) and 3.3 min (9 defect positions) on 16 vCPUs (AMD EPYC).", "r²SCAN relaxation in a fixed cell, 15 runs (72 atoms, 12 k-points): from 82 s (6 steps) to 8.1 min (25 steps) on 16 vCPUs, summing to 52 min.", "r²SCAN single point, 28 runs (72 atoms): from 41 s (36 k-points) to 4.5 min (12 k-points, spin-polarised) on 16 vCPUs, summing to 38 min.", "r²SCAN single point, 2 runs (6 atoms): 10 s (144 k-points) and 17 s (432 k-points) on 4 vCPUs (AMD EPYC).", "Together these used 26 vCPU-hours.", "Its runs, timed or not, include those on the perfect crystal."]}}